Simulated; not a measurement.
{"formula": "PtS", "space_group": "P4_2/mmc", "property": "relaxed structure and ground state", "method": {"name": "r²SCAN+D4", "program": "dft", "in_general": "The crystal is relaxed with density functional theory in a plane-wave PAW code, using r²SCAN+D4, with spin. That is r²SCAN, a meta-GGA functional, with the D4 correction for dispersion forces. DFT starts from a learned potential's guess (PET-MAD or PET-OMat) where that lies near the starting structure, and from the starting structure too where the guess goes far. A few collinear magnetic orders are tried wherever a moment survives, and the relaxation keeps the starting symmetry unless such an order lowers it. All this is at 0 K, for perfectly ordered crystals, without zero-point energy, spin–orbit coupling or a Hubbard U. D4 adds an attraction between pairs of atoms, whose strength goes by their elements, their numbers of neighbours and their estimated charges, and a term for triples. For many elements the pairs' strength can change abruptly with the number of neighbours, which put steps of up to 40 meV per atom in the energies of their measured crystals as we scaled the cells. Such steps turned up with Be, Na, Mg, K, Ca, Cr, Mn, Fe, Co, Ni, Rb, Sr, Tc, Ru, Pd, In, Sn, Cs, Ba, Eu, Re, Os, Tl and Pb, though seldom with some of them. Smaller ones, of up to about 7 meV per atom, also turned up with some of the other elements, most often Mo and W."}, "values": {"volume_Å3_per_atom": 18.49, "density_g_per_cm3": 10.2, "formation_energy_eV_per_atom": -0.548, "band_gap_eV": 0.82, "least_direct_gap_eV": 0.82, "magnetic_order": "none"}, "structure": {"cell": {"a": 3.479, "c": 6.108}, "sites": [["Pt", "2c", 0, 0.5, 0], ["S", "2e", 0, 0, 0.25]], "relaxed_in": "r²SCAN+D4", "starting_structure": "a measured one from the Crystallography Open Database", "before_relaxation": {"space_group": "P4_2/mmc", "cell": {"a": 3.47, "c": 6.1}, "sites": [["Pt", "2c", 0, 0.5, 0], ["S", "2e", 0, 0, 0.25]]}}, "measured": ["Measured at an unlisted temperature: a = 3.470 Å and c = 6.100 Å (Bannister, Mineralogical Magazine and Journal of the Mineralogical Society, 1932; COD 1011334). Cells that old were often given in kX units, and so may be 0.2% too short. The relaxed volume is 0.7% larger."], "notes_on_the_results": {"notes": ["Relaxed PtS: space group P4_2/mmc, 4 atoms in the primitive cell, 18.49 Å³ per atom, 10.20 g/cm³", "Neighbours: Pt has 4 S at 2.31 Å [PtS₄ square, angles 83 to 97°]. S has 4 Pt at 2.31 Å. The shortest Pt–Pt distance is 3.48 Å.", "Formation energy: −0.548 eV per atom, from fcc Pt (space group Fm-3m) and orthorhombic S₈ (space group Fddd).", "Magnetism: no moments survive from a start with parallel spins.", "Band gap (r²SCAN+D4): 0.82 eV, direct, at M."]}, "run_times": {"this_calculation": ["r²SCAN+D4 single point, 3 runs (4 atoms): from 2 s (512 k-points) to 5 s (128 k-points, spin-polarised) on 4 vCPUs (AMD EPYC), summing to 9 s.", "r²SCAN+D4 relaxation (4 atoms, 294 k-points, 4 steps): 9 s on 4 vCPUs (AMD EPYC).", "r²SCAN+D4 single point with band energies, 3 runs (4 atoms, 294 k-points): from 3 s (bands at 167 k-points) to 3 s (bands at 6 k-points) on 4 vCPUs, summing to 9 s.", "Together these used 1.8 vCPU-minutes."]}}